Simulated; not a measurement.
{"subject": "A step of wet etching: the Si–O bond of Si(CH₃)(OH)₂–OSi(OH)₃, attacked in water by OH⁻ with N(CH₃)₄⁺, with 3 further water molecules", "context": "The cluster is a free molecule that stands for one site of a low-k organosilicate, with no lattice to hold it. The etchant is met in concentrated TMAH. Clusters and etchants are crossed systematically, so this needn't be a workable etch, and one step's rate isn't a film's etch rate.", "cluster_smiles": "C[Si:1](O)(O)[O:2][Si](O)(O)O", "etchant_smiles": "[OH-:3].C[N+](C)(C)C", "numbered_atoms": "1 is the centre, 2 leaves it, and 3 or an atom like it attacks. Protons on N, O, S and halogens are free to move, so the names are of the starting forms.", "total_charge": 0, "method": {"search": "A learned potential (OrbMol-v2), with a correction for the solvent that we fitted to DFT, searched at random for the complexes, intermediates and saddles, with protons passing directly or by way of the other molecules. It kept only paths on which the named etchant breaks the named bond, though a water may bind the centre too, and which leave the cluster's other bonds whole. So an attack by another of the molecules, on another bond or on a capping group may be faster. Most of that search ran on a quicker network that we taught to copy the potential, which then refined the lowest. All structures are closed shells, so no path by way of radicals, or of the solid's own electrons and holes, was searched.", "structures_and_vibrations": "B3LYP-D4 in PySCF, in a C-PCM continuum of water with SMD's radii (but at least 2 Å for metals), then converged the lowest candidates, followed each saddle downhill to both its ends by relaxations in short steps, and gave the vibrations, by differences of its forces. Its basis is def2-SVP on H to F, and def2-TZVP on heavier atoms without the main groups' f functions, with diffuse functions on N, chalcogens and halogens. Every structure, vibration and energy here is from DFT or beyond. ", "energies": "Final energies are single points by PySCF, in the def2-TZVPD basis with density fitting, in SMD's continuum of water at 25 °C, with SMD18's radii for Br and I and at least 2 Å for each metal. Elements past Kr have def2's scalar-relativistic core potentials, and there is no other relativity, no spin–orbit coupling and no counterpoise correction. The second continuum is C-PCM, with 1.2 times the van der Waals radii (1.32 Å for H, and at least 2.4 Å for metals) and no surface tensions. The values in a vacuum are on the same structures. There most ions with two or more negative charges don't bind their last electrons, which only the basis holds in. CCSD(T) is a composite estimate of its basis limit in a vacuum, with ωB97M-V's solvation energy added: Hartree–Fock in quadruple zeta, MP2's correlation extrapolated from triple and quadruple zeta (both by PySCF), and Psi4's DLPNO-CCSD(T) less its local MP2 in triple zeta, with its normal cut-offs, but for a tight one on pairs and looser ones on triples. The bases are jun-cc-pV(n+d)Z for H, B to F and Al to Cl, cc-pwCVnZ for the d block, and aug-cc-pwCVnZ less its highest diffuse shell for the heavier p block, with core potentials from Cu on. The d block's outer cores and the heavier p block's d shells are correlated, and other cores are frozen. On 14 small reactions of ours, the local approximation was 0.014 eV (0.6% of their mean size) from canonical CCSD(T) on average, and at most 0.04 eV (3%), and bound every complex a little too weakly.", "charges_and_bond_orders": "Charges, Wiberg's bond orders (both in intrinsic atomic orbitals) and frontier levels are ωB97M-V's in SMD. Atoms are numbered by their lines in that point's own structure, and angles are in degrees.", "free_energies": "A free energy adds to each method's energy the zero-point and thermal terms of a rigid rotor and harmonic oscillator, with Grimme's free-rotor entropy for soft modes, at 1 mol/L. Each state is the lowest arrangement that was found for it, with no symmetry number or entropy of conformers, so values are for one bond. Changes of conformer and of hydrogen bonds, the moves of protons away from an intermediate's centre or within the reactants' and products' complexes, and a metal's uptake of water are all taken to be fast.", "barriers_and_rates": "The barrier is the largest rise in free energy along the path, from the separate reactants, their complex, or any intermediate that is reached before that rise's top. B3LYP-D4, with estimated thermal terms, judges which minima off the path are so reached. But where such a minimum seemed deep enough to raise the barrier, and its way in lay within about 30 kJ/mol of that top, ωB97M-V at 25 °C settles it for all methods. Every method's barrier is along the path that is lowest by ωB97M-V, which needn't be its own lowest. Rates are Eyring's, with no tunnelling or recrossing. The continuum is that of pure water at 25 °C at every temperature, which is a rough stand-in for a hot or concentrated bath, and its own entropy is counted in the energy. Bringing molecules together costs a gas's entropy here, so a barrier from the separate reactants probably grows too fast with temperature, by roughly 15 kJ/mol in 100 K, and these rates give no reliable activation energy."}, "known_errors": "These calculations missed their check against measurements, in every method. On 31 measured rates of molecules in water, ωB97M-V's barriers are 13 kJ/mol (17%) off on average, which is over a hundredfold in rate. It orders 49 of 53 clearly different pairs of molecules' rates rightly, but its differences are about as far off as the measured ones are large. Against 19 etch rates of Si, Ge and their compounds, each taken as one site's barrier, it's 27 kJ/mol (30%) off, and orders only 16 of 21 clear pairs rightly, so it doesn't predict selectivities. Its 22 activation energies are 30 kJ/mol (51%) too low on average. No molecule tested an oxidation, fluoride's attack on Si, or any bond of Si or Ge but Si–O, and nothing tested HfO₂, ZrO₂, a low-k film or any III–V compound but AlN. For Si–O bonds, ωB97M-V's barriers are 13 kJ/mol (19%) too high on average for four methylsiloxanes with H₃O⁺ and OH⁻, but 30 (30%) too low against six etch rates of silica. Water's own path also runs in such a bath, so a barrier above water's doesn't mean that this etchant slows the step. In our own tests, three new searches in place of the one, with an earlier and less thorough way of following them up, moved 102 barriers by 4 kJ/mol (6%) on average, 13 of them by over 10, and by at most 26. Converging and vibrating the structures again in a triple-zeta basis on every atom moved 21 smaller cases' barriers by 1.2 kJ/mol (1.4%) on average, and by at most 4. The forces leave out the grid's response. Adding it, on a finer grid, moved 34 structures' free energies by 0.3 kJ/mol on average (0.4% of a typical barrier), and by at most 3.", "separate_reactants": {"about": "The zero of every level is the cluster alone at 1 mol/L, and the etchant together with its waters at 1 mol/L, each in the continuum. That leaves out the coming together of C₄H₁₂N⁺ and OH⁻ from a dilute bath, whose free energy is +6 kJ/mol by ωB97M-V at 1 mol/L, from three waters round each.", "cluster": {"centre": "Si2", "centre's_charge": 1.86, "centre's_neighbours": [{"atoms": "Si2–O5", "group": "O(Si), which leaves", "length_ang": 1.644, "bond_order": 0.7, "charge": -1.02, "hydrogen_bonds_accepted": 0}, {"atoms": "Si2–C1", "group": "CH₃", "length_ang": 1.836, "bond_order": 0.81, "charge": -0.94, "angle_from_the_leaving_atom": 112}, {"atoms": "Si2–O3", "group": "OH", "length_ang": 1.657, "bond_order": 0.72, "charge": -0.9, "hydrogen_bonds_accepted": 1, "angle_from_the_leaving_atom": 102}, {"atoms": "Si2–O4", "group": "OH", "length_ang": 1.644, "bond_order": 0.77, "charge": -0.91, "hydrogen_bonds_accepted": 0, "angle_from_the_leaving_atom": 110}], "highest_filled_eV": -11.26, "lowest_empty_eV": 0.559}, "etchant_with_its_waters": {"molecules": "C₄H₁₂N⁺ + OH⁻ + 3 H₂O", "highest_filled_eV": -9.823}}, "mechanism": "associative: the centre takes a new group, and the bond breaks afterwards", "lowest_path_found": [{"point": "the reactants' complex", "molecules": "Si₂CH₇O₆⁻ + C₄H₁₂N⁺ + 4 H₂O", "free_energy_at_25_C_kJ_per_mol": {"ωB97M-V": -32.1, "PBE0-D3(BJ)": -36.9, "r²SCAN-D4": -38.0, "LC-ωPBE-D3(BJ)": -30.2, "ωB97M-V in C-PCM": -42.7}, "energy_without_thermal_terms_by_ωB97M-V_kJ_per_mol": -113.9, "centre": "Si2", "centre's_charge": 1.81, "centre's_neighbours": [{"atoms": "Si2–O5", "group": "O(Si), which leaves", "length_ang": 1.645, "bond_order": 0.72, "charge": -1.02, "hydrogen_bonds_accepted": 0}, {"atoms": "Si2–C1", "group": "CH₃", "length_ang": 1.842, "bond_order": 0.81, "charge": -0.93, "angle_from_the_leaving_atom": 111}, {"atoms": "Si2–O3", "group": "OH", "length_ang": 1.647, "bond_order": 0.76, "charge": -0.94, "hydrogen_bonds_accepted": 0, "angle_from_the_leaving_atom": 109}, {"atoms": "Si2–O4", "group": "OH", "length_ang": 1.65, "bond_order": 0.76, "charge": -0.94, "hydrogen_bonds_accepted": 0, "angle_from_the_leaving_atom": 109}]}, {"point": "saddle 1", "what": "Between the two ends of its descents, Si2–O16 forms.", "unstable_mode_per_cm": "190i", "that_mode_mostly_changes": ["Si2–O16"], "free_energy_at_25_C_kJ_per_mol": {"ωB97M-V": 28.8, "PBE0-D3(BJ)": 29.4, "r²SCAN-D4": 23.5, "LC-ωPBE-D3(BJ)": 34.1, "ωB97M-V in C-PCM": 13.6}, "energy_without_thermal_terms_by_ωB97M-V_kJ_per_mol": -54.8, "centre": "Si2", "centre's_charge": 1.8, "centre's_neighbours": [{"atoms": "Si2–O5", "group": "O(Si), which leaves", "length_ang": 1.64, "bond_order": 0.7, "charge": -1.02, "hydrogen_bonds_accepted": 0}, {"atoms": "Si2–C1", "group": "CH₃", "length_ang": 1.86, "bond_order": 0.79, "charge": -0.92, "angle_from_the_leaving_atom": 116}, {"atoms": "Si2–O3", "group": "OH", "length_ang": 1.716, "bond_order": 0.62, "charge": -0.9, "hydrogen_bonds_accepted": 1, "angle_from_the_leaving_atom": 95}, {"atoms": "Si2–O4", "group": "OH", "length_ang": 1.666, "bond_order": 0.74, "charge": -0.91, "hydrogen_bonds_accepted": 0, "angle_from_the_leaving_atom": 118}, {"atoms": "Si2–O16", "group": "OH", "length_ang": 2.354, "bond_order": 0.22, "charge": -0.89, "hydrogen_bonds_accepted": 2, "angle_from_the_leaving_atom": 81}]}, {"point": "intermediate 1", "what": "an adduct", "molecules": "Si₂CH₉O₇⁻ + C₄H₁₂N⁺ + 3 H₂O", "free_energy_at_25_C_kJ_per_mol": {"ωB97M-V": 13.2, "PBE0-D3(BJ)": 16.5, "r²SCAN-D4": 11.6, "LC-ωPBE-D3(BJ)": 18.3, "ωB97M-V in C-PCM": -1.4}, "energy_without_thermal_terms_by_ωB97M-V_kJ_per_mol": -75.4, "centre": "Si2", "centre's_charge": 1.77, "centre's_neighbours": [{"atoms": "Si2–O5", "group": "O(Si), which leaves", "length_ang": 1.674, "bond_order": 0.65, "charge": -1.02, "hydrogen_bonds_accepted": 0}, {"atoms": "Si2–C1", "group": "CH₃", "length_ang": 1.885, "bond_order": 0.76, "charge": -0.91, "angle_from_the_leaving_atom": 120}, {"atoms": "Si2–O3", "group": "OH", "length_ang": 1.814, "bond_order": 0.52, "charge": -0.9, "hydrogen_bonds_accepted": 1, "angle_from_the_leaving_atom": 88}, {"atoms": "Si2–O4", "group": "OH", "length_ang": 1.698, "bond_order": 0.7, "charge": -0.92, "hydrogen_bonds_accepted": 0, "angle_from_the_leaving_atom": 120}, {"atoms": "Si2–O16", "group": "OH", "length_ang": 1.847, "bond_order": 0.47, "charge": -0.85, "hydrogen_bonds_accepted": 2, "angle_from_the_leaving_atom": 87}], "imaginary_modes_counted_as_real_per_cm": ["31i"]}, {"point": "saddle 2", "what": "Between the two ends of its descents, Si2–O5 breaks.", "unstable_mode_per_cm": "156i", "that_mode_mostly_changes": ["Si2–O5"], "free_energy_at_25_C_kJ_per_mol": {"ωB97M-V": 32.9, "PBE0-D3(BJ)": 40.0, "r²SCAN-D4": 36.1, "LC-ωPBE-D3(BJ)": 41.1, "ωB97M-V in C-PCM": 24.7}, "energy_without_thermal_terms_by_ωB97M-V_kJ_per_mol": -52.7, "centre": "Si2", "centre's_charge": 1.8, "centre's_neighbours": [{"atoms": "Si2–O5", "group": "O(Si), which leaves", "length_ang": 2.317, "bond_order": 0.2, "charge": -1.05, "hydrogen_bonds_accepted": 1}, {"atoms": "Si2–C1", "group": "CH₃", "length_ang": 1.858, "bond_order": 0.79, "charge": -0.92, "angle_from_the_leaving_atom": 83}, {"atoms": "Si2–O3", "group": "OH", "length_ang": 1.685, "bond_order": 0.68, "charge": -0.88, "hydrogen_bonds_accepted": 1, "angle_from_the_leaving_atom": 82}, {"atoms": "Si2–O4", "group": "OH", "length_ang": 1.666, "bond_order": 0.73, "charge": -0.91, "hydrogen_bonds_accepted": 0, "angle_from_the_leaving_atom": 78}, {"atoms": "Si2–O10", "group": "OH", "length_ang": 1.703, "bond_order": 0.67, "charge": -0.94, "hydrogen_bonds_accepted": 0, "angle_from_the_leaving_atom": 175}]}, {"point": "the products' complex", "molecules": "SiCH₆O₃ + SiH₃O₄⁻ + C₄H₁₂N⁺ + 3 H₂O", "free_energy_at_25_C_kJ_per_mol": {"ωB97M-V": -19.6, "PBE0-D3(BJ)": -22.9, "r²SCAN-D4": -26.8, "LC-ωPBE-D3(BJ)": -15.2, "ωB97M-V in C-PCM": -30.3}, "energy_without_thermal_terms_by_ωB97M-V_kJ_per_mol": -99.2, "centre": "Si2", "centre's_charge": 1.83, "centre's_neighbours": [{"atoms": "Si2–O5", "group": "O(Si), which leaves", "length_ang": 3.535, "bond_order": 0, "charge": -1.04, "hydrogen_bonds_accepted": 3}, {"atoms": "Si2–C1", "group": "CH₃", "length_ang": 1.843, "bond_order": 0.81, "charge": -0.94}, {"atoms": "Si2–O3", "group": "OH", "length_ang": 1.632, "bond_order": 0.8, "charge": -0.95, "hydrogen_bonds_accepted": 0}, {"atoms": "Si2–O4", "group": "OH", "length_ang": 1.646, "bond_order": 0.77, "charge": -0.94, "hydrogen_bonds_accepted": 0}, {"atoms": "Si2–O10", "group": "OH", "length_ang": 1.676, "bond_order": 0.68, "charge": -0.89, "hydrogen_bonds_accepted": 1}]}], "barrier": {"at_25_C_kJ_per_mol": {"ωB97M-V": 64.9, "PBE0-D3(BJ)": 76.9, "r²SCAN-D4": 74.1, "LC-ωPBE-D3(BJ)": 71.2, "ωB97M-V in C-PCM": 67.4}, "range_over_the_methods_kJ_per_mol": 12.0, "that_range_as_percent_of_ωB97M-V's_barrier": 18, "by_ωB97M-V_it_runs": "from the reactants' complex to saddle 2", "its_parts_by_ωB97M-V_kJ_per_mol": {"energy_in_a_vacuum": 59.2, "the_continuum": 1.9, "zero_point_energy": 1.0, "thermal_enthalpy": -1.8, "minus_T_times_entropy": 4.5}, "the_same_rise_by_the_structures'_B3LYP-D4_kJ_per_mol": 86.2}, "rates": [{"celsius": 25, "barrier_by_ωB97M-V_kJ_per_mol": 64.9, "log10_of_the_rate_per_second_with_1_mol_per_L_of_etchant_with_its_parts_together": {"ωB97M-V": 1.4, "PBE0-D3(BJ)": -0.7, "r²SCAN-D4": -0.2, "LC-ωPBE-D3(BJ)": 0.3, "ωB97M-V in C-PCM": 1.0}}, {"celsius": 80, "barrier_by_ωB97M-V_kJ_per_mol": 65.5, "log10_of_the_rate_per_second_with_1_mol_per_L_of_etchant_with_its_parts_together": {"ωB97M-V": 3.2, "PBE0-D3(BJ)": 1.4, "r²SCAN-D4": 1.8, "LC-ωPBE-D3(BJ)": 2.2, "ωB97M-V in C-PCM": 2.8}}], "net_reaction": {"about": "That bond's reaction with the neutral reagent, between separate molecules in the continuum with no explicit water, each at 1 mol/L but for water, which is pure. Against eight measured equilibria, ωB97M-V's net reactions are 28 kJ/mol (109%) too favourable for the four in which HF replaces a borate's OH, and 6 (47%) off on average for the rest.", "smiles": "C[Si](O)(O)O[Si](O)(O)O + O >> C[Si](O)(O)O + O[Si](O)(O)O", "free_energy_at_25_C_kJ_per_mol": {"ωB97M-V": 4.4, "PBE0-D3(BJ)": 4.9, "r²SCAN-D4": 3.5, "LC-ωPBE-D3(BJ)": 5.9, "CCSD(T)": 5.7, "ωB97M-V in C-PCM": 6.7}, "energy_without_thermal_terms_by_ωB97M-V_kJ_per_mol": 22.9}, "starts_in_the_search": 9765, "series": ["Si–OSi(OH)₃, with OH or CH₃ on the centre, in which what changes is the number of CH₃ groups on the centre", "Si(CH₃)(OH)₂–OSi(OH)₃ with each etchant"], "structures_ang": {"the separate cluster": ["C 2.202 -0.424 -1.219", "Si 0.747 -0.861 -0.187", "O -0.533 -1.465 -1.049", "O 1.252 -1.930 0.954", "O 0.080 0.462 0.525", "Si -1.331 1.271 0.646", "O -1.255 2.757 -0.022", "O -1.730 1.491 2.215", "O -2.477 0.441 -0.173", "H 3.002 0.012 -0.599", "H 1.919 0.311 -1.988", "H 2.605 -1.317 -1.722", "H -0.440 -2.293 -1.544", "H 0.608 -2.295 1.581", "H -0.762 3.458 0.430", "H -1.741 0.724 2.807", "H -2.147 -0.343 -0.656"], "the reactants' complex": ["C -3.629 -0.351 0.926", "Si -1.992 0.012 1.688", "O -1.147 -1.393 1.836", "O -2.244 0.706 3.164", "O -1.129 1.051 0.749", "Si 0.153 2.093 0.786", "O -0.472 3.603 1.093", "O 1.232 1.619 1.864", "O 0.727 2.233 -0.743", "O 1.527 -1.006 2.040", "C -0.086 -2.134 -3.705", "N -0.364 -1.569 -2.346", "C 0.931 -1.235 -1.667", "C -1.191 -0.325 -2.479", "C -1.108 -2.580 -1.527", "O 3.317 1.484 -1.150", "O 3.813 1.883 1.490", "O 0.142 1.450 4.274", "H -3.500 -0.765 -0.086", "H -4.236 0.565 0.850", "H -4.187 -1.085 1.529", "H -0.157 -1.327 1.901", "H -1.435 0.994 3.660", "H -0.995 3.693 1.903", "H 1.993 -1.308 1.247", "H 1.659 1.949 -0.920", "H 1.476 -0.006 1.950", "H -1.042 -2.372 -4.186", "H 0.519 -3.041 -3.587", "H 0.460 -1.384 -4.290", "H 1.461 -0.493 -2.273", "H 1.524 -2.153 -1.578", "H 0.708 -0.828 -0.676", "H -1.362 0.086 -1.479", "H -0.638 0.394 -3.095", "H -2.141 -0.590 -2.958", "H -1.283 -2.160 -0.531", "H -0.496 -3.487 -1.456", "H -2.060 -2.799 -2.026", "H 3.634 1.620 -0.220", "H 3.801 2.135 -1.681", "H 4.225 1.129 1.938", "H 2.827 1.799 1.683", "H 0.626 1.568 3.401", "H 0.139 2.326 4.687"], "saddle 1": ["C -0.956 1.783 1.888", "Si 0.560 0.707 1.957", "O -0.018 -0.738 2.679", "O 1.735 1.036 3.092", "O 1.019 0.000 0.550", "Si 2.136 -0.648 -0.430", "O 1.973 0.010 -1.919", "O 3.641 -0.426 0.176", "O 1.891 -2.255 -0.585", "O 1.148 2.528 -1.575", "C -1.396 -1.931 -2.336", "N -2.257 -1.036 -1.497", "C -3.688 -1.182 -1.916", "C -1.824 0.388 -1.679", "C -2.113 -1.418 -0.055", "O 1.597 2.567 0.954", "O 4.122 2.164 0.694", "O 0.666 -3.146 1.660", "H -0.781 2.751 2.381", "H -1.227 1.987 0.842", "H -1.815 1.295 2.375", "H -0.353 -0.667 3.584", "H 2.229 1.831 2.837", "H 1.682 0.965 -1.905", "H 3.900 0.516 0.381", "H 1.470 -2.680 0.209", "H 1.306 2.589 -0.558", "H -1.503 -1.633 -3.386", "H -1.730 -2.965 -2.196", "H -0.356 -1.820 -2.010", "H -3.987 -2.227 -1.775", "H -3.774 -0.898 -2.971", "H -4.302 -0.522 -1.291", "H -1.923 0.649 -2.740", "H -2.468 1.028 -1.065", "H -0.783 0.479 -1.357", "H -2.433 -2.460 0.063", "H -2.744 -0.753 0.546", "H -1.064 -1.302 0.229", "H 1.311 3.405 1.346", "H 1.727 3.200 -1.963", "H 4.555 2.294 1.550", "H 3.135 2.404 0.845", "H 1.273 -3.580 2.278", "H 0.420 -2.287 2.095"], "intermediate 1": ["C -2.334 0.710 1.349", "Si -0.682 1.616 1.294", "O 0.080 0.620 2.605", "O -0.476 3.038 2.199", "O 0.539 1.093 0.275", "Si 1.919 1.344 -0.514", "O 3.070 0.284 -0.040", "O 1.676 1.097 -2.119", "O 2.503 2.855 -0.230", "O -0.931 1.725 -2.569", "C 1.234 -2.802 -0.886", "N -0.245 -2.741 -0.650", "C -0.507 -2.491 0.805", "C -0.868 -4.042 -1.056", "C -0.835 -1.627 -1.462", "O -1.265 2.676 -0.101", "O 0.475 4.603 -0.703", "O 2.400 -0.616 2.405", "H -2.460 0.064 2.230", "H -3.176 1.420 1.316", "H -2.422 0.073 0.454", "H -0.515 0.392 3.332", "H -0.081 2.852 3.062", "H 2.927 -0.080 0.876", "H 0.754 1.317 -2.414", "H 1.857 3.584 -0.418", "H -1.123 2.083 -1.654", "H 1.408 -2.986 -1.953", "H 1.649 -3.620 -0.284", "H 1.678 -1.847 -0.586", "H -0.051 -1.535 1.083", "H -0.065 -3.310 1.384", "H -1.591 -2.451 0.961", "H -1.948 -3.982 -0.874", "H -0.669 -4.205 -2.122", "H -0.424 -4.844 -0.456", "H -0.390 -0.684 -1.131", "H -1.919 -1.613 -1.295", "H -0.612 -1.810 -2.519", "H -2.121 3.091 0.076", "H -1.079 2.471 -3.169", "H -0.230 3.923 -0.491", "H 0.377 4.783 -1.650", "H 1.514 -0.153 2.520", "H 2.961 -0.277 3.118"], "saddle 2": ["C -0.152 -1.396 3.596", "Si -0.519 0.269 2.855", "O 0.785 1.316 2.652", "O -1.756 0.484 1.760", "O 0.360 -0.695 0.940", "Si 1.876 -0.743 0.472", "O 2.604 -2.045 1.237", "O 2.697 0.637 0.859", "O 2.122 -0.920 -1.147", "O -1.279 1.004 4.191", "C -1.468 2.989 -2.869", "N -0.651 1.992 -2.106", "C -1.430 0.720 -1.949", "C 0.617 1.706 -2.852", "C -0.320 2.547 -0.753", "O -1.049 -2.693 0.079", "O 0.923 -4.326 1.280", "O 0.303 -2.628 -2.291", "H -0.375 -1.405 4.674", "H 0.902 -1.670 3.448", "H -0.762 -2.171 3.109", "H 0.851 1.984 3.352", "H -1.465 0.184 0.885", "H 3.512 -2.258 0.974", "H 2.193 1.100 1.568", "H 1.523 -1.558 -1.609", "H -1.722 1.845 4.007", "H -1.704 2.566 -3.853", "H -2.389 3.188 -2.308", "H -0.881 3.909 -2.980", "H -0.822 0.009 -1.381", "H -1.655 0.325 -2.946", "H -2.357 0.945 -1.408", "H 1.192 0.964 -2.287", "H 1.181 2.641 -2.949", "H 0.355 1.314 -3.842", "H 0.262 1.802 -0.203", "H 0.260 3.467 -0.888", "H -1.257 2.757 -0.224", "H -1.996 -2.533 0.203", "H -0.564 -1.882 0.453", "H 0.121 -3.912 0.900", "H 1.561 -3.582 1.312", "H -0.288 -2.734 -1.504", "H 0.660 -3.513 -2.459"], "the products' complex": ["C 2.387 3.761 -1.260", "Si 1.340 2.364 -1.851", "O 0.306 1.878 -0.686", "O 0.563 2.826 -3.226", "O -1.123 -0.143 -1.470", "Si -0.376 -1.528 -1.731", "O 1.258 -1.452 -1.502", "O -0.667 -1.951 -3.318", "O -0.840 -2.775 -0.765", "O 2.271 1.010 -2.184", "C 1.755 -0.152 1.838", "N 0.581 -0.629 2.640", "C 0.788 -0.285 4.084", "C -0.669 0.033 2.142", "C 0.449 -2.115 2.492", "O -1.669 1.333 -3.602", "O -3.337 0.101 -0.088", "O -3.052 -2.450 0.789", "H 3.101 4.070 -2.040", "H 1.766 4.634 -1.000", "H 2.961 3.466 -0.367", "H -0.271 1.077 -0.919", "H -0.250 2.305 -3.467", "H 1.684 -0.610 -1.782", "H -0.274 -2.779 -3.628", "H -1.661 -2.679 -0.219", "H 2.825 1.023 -2.979", "H 1.595 -0.427 0.790", "H 1.827 0.937 1.940", "H 2.659 -0.635 2.229", "H -0.082 -0.635 4.652", "H 1.699 -0.784 4.433", "H 0.889 0.803 4.171", "H -0.796 -0.211 1.083", "H -0.563 1.116 2.270", "H -1.517 -0.342 2.725", "H 0.280 -2.345 1.435", "H 1.374 -2.583 2.847", "H -0.405 -2.449 3.095", "H -1.647 0.763 -4.385", "H -1.516 0.715 -2.824", "H -4.059 0.240 -0.719", "H -2.503 0.025 -0.650", "H -3.284 -1.527 0.508", "H -3.795 -2.999 0.499"]}, "run_times": ["search by a learned potential (OrbMol-v2) plus a model of solvation (45 atoms): 1,162 s on 32 vCPUs (Intel Xeon).", "convergence of saddles, with the descents to their ends, by B3LYP-D4 in C-PCM water, in PySCF, 2 runs (45 atoms): 2,805 to 3,314 s each on 16 vCPUs (AMD EPYC, Intel Xeon).", "relaxation of the lowest candidates by B3LYP-D4 in C-PCM water, in PySCF, 3 runs (45 atoms): 1,474 to 2,164 s each on 16 vCPUs (AMD EPYC, Intel Xeon).", "vibrations by B3LYP-D4 in C-PCM water, in PySCF, 10 runs (45 atoms): 1,452 to 3,050 s each on 32 vCPUs (AMD EPYC, Intel Xeon).", "search by a learned potential (OrbMol-v2) plus a model of solvation, 3 runs (11 to 28 atoms): 84 to 2,044 s each on 16 vCPUs (AMD EPYC, Intel Xeon).", "relaxation of the lowest candidates by B3LYP-D4 in C-PCM water, in PySCF, 2 runs (17 to 28 atoms): 182 to 419 s each on 8 vCPUs (AMD EPYC).", "vibrations by B3LYP-D4 in C-PCM water, in PySCF, 2 runs (17 to 28 atoms): 207 to 659 s each on 16 vCPUs (AMD EPYC).", "search by a learned potential (OrbMol-v2) plus a model of solvation, 2 runs (3 to 9 atoms): 10 to 208 s each on 4 vCPUs (AMD EPYC).", "relaxation of the lowest candidates by B3LYP-D4 in C-PCM water, in PySCF, 3 runs (3 to 11 atoms): 17 to 64 s each on 4 vCPUs (AMD EPYC).", "vibrations by B3LYP-D4 in C-PCM water, in PySCF, 3 runs (3 to 11 atoms): 7 to 157 s each on 4 vCPUs (AMD EPYC).", "def2-TZVPD single points in PySCF, in four functionals in SMD water, and in ωB97M-V also in C-PCM and a vacuum, 5 runs (45 atoms): 1,558 to 2,062 s each on 16 vCPUs (AMD EPYC, Intel Xeon).", "def2-TZVPD single points in PySCF, in four functionals in SMD water, and in ωB97M-V also in C-PCM and a vacuum, 5 runs (3 to 28 atoms): 18 to 758 s each on 4 vCPUs (AMD EPYC, Intel Xeon)."]}